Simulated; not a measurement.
{"formula": "K2B4O7", "space_group": "P-1", "property": "relaxed structure and ground state", "method": {"name": "r²SCAN+rVV10", "program": "dft", "in_general": "The crystal is relaxed with density functional theory in a plane-wave PAW code, using r²SCAN+rVV10, with spin. That is r²SCAN, a meta-GGA functional, with the nonlocal rVV10 term for dispersion forces. DFT starts from a learned potential's guess (PET-MAD or PET-OMat) where that lies near the starting structure, and from the starting structure too where the guess goes far. A few collinear magnetic orders are tried wherever a moment survives, and the relaxation keeps the starting symmetry unless such an order lowers it. All this is at 0 K, for perfectly ordered crystals, without zero-point energy, spin–orbit coupling or a Hubbard U."}, "values": {"volume_Å3_per_atom": 11.67, "density_g_per_cm3": 2.55, "formation_energy_eV_per_atom": -2.603, "cohesive_energy_eV_per_atom": 6.22, "band_gap_eV": 5.46, "least_direct_gap_eV": 5.51, "magnetic_order": "none"}, "structure": {"cell": {"a": 6.471, "b": 9.486, "c": 10.346, "alpha": 89.53, "beta": 77.18, "gamma": 78.7}, "sites": [["K", "2i", 0.1184, 0.1287, 0.0438], ["K", "2i", 0.1638, 0.5229, 0.127], ["K", "2i", 0.2413, 1.0069, 0.4042], ["K", "2i", 0.2919, 0.6286, 0.5042], ["B", "2i", 0.0459, 0.153, 0.7322], ["B", "2i", 0.162, 0.3041, 0.548], ["B", "2i", 0.3134, 0.9111, 0.7278], ["B", "2i", 0.3116, 0.3129, 0.7498], ["B", "2i", 0.3713, 0.8116, 0.1572], ["B", "2i", 0.3774, 0.5562, 0.8146], ["B", "2i", 0.3779, 0.3005, 0.3158], ["B", "2i", 0.4499, 0.7812, 0.9055], ["O", "2i", 0.0064, 0.2308, 0.6111], ["O", "2i", 0.1549, 0.872, 0.1803], ["O", "2i", 0.1519, 0.2308, 0.806], ["O", "2i", 0.1742, 0.0097, 0.6751], ["O", "2i", 0.1732, 0.3259, 0.4151], ["O", "2i", 0.268, 0.4461, 0.8349], ["O", "2i", 0.3071, 0.9066, 0.8606], ["O", "2i", 0.2957, 0.3547, 0.6123], ["O", "2i", 0.3319, 0.6585, 0.9153], ["O", "2i", 0.3444, 0.2545, 0.1914], ["O", "2i", 0.4616, 0.814, 0.6375], ["O", "2i", 0.4619, 0.7649, 0.2617], ["O", "2i", 0.4691, 0.4349, 0.2995], ["O", "2i", 0.4959, 0.8073, 0.0322]], "relaxed_in": "r²SCAN+rVV10", "starting_structure": "a measured one from the Crystallography Open Database", "before_relaxation": {"space_group": "P-1", "cell": {"a": 6.484, "b": 9.604, "c": 10.413, "alpha": 89.28, "beta": 77.25, "gamma": 78.75}, "sites": [["K", "2i", 0.1306, 0.1249, 0.0414], ["K", "2i", 0.1639, 0.52, 0.1255], ["K", "2i", 0.2508, 0.9988, 0.4071], ["K", "2i", 0.2876, 0.6257, 0.5026], ["B", "2i", 0.0498, 0.1547, 0.7321], ["B", "2i", 0.1685, 0.3, 0.5461], ["B", "2i", 0.3088, 0.9112, 0.7296], ["B", "2i", 0.3134, 0.3137, 0.7492], ["B", "2i", 0.3668, 0.8075, 0.1562], ["B", "2i", 0.3747, 0.5566, 0.8119], ["B", "2i", 0.3839, 0.2978, 0.3157], ["B", "2i", 0.4431, 0.7772, 0.9055], ["O", "2i", 0.0119, 0.23, 0.6102], ["O", "2i", 0.1519, 0.8687, 0.181], ["O", "2i", 0.1553, 0.2313, 0.8057], ["O", "2i", 0.1762, 0.0121, 0.6775], ["O", "2i", 0.1803, 0.3206, 0.4147], ["O", "2i", 0.2669, 0.4467, 0.8306], ["O", "2i", 0.2982, 0.9015, 0.8621], ["O", "2i", 0.3034, 0.3501, 0.6101], ["O", "2i", 0.329, 0.6545, 0.9134], ["O", "2i", 0.351, 0.2554, 0.1907], ["O", "2i", 0.4554, 0.8167, 0.639], ["O", "2i", 0.4593, 0.7619, 0.2593], ["O", "2i", 0.4749, 0.431, 0.3019], ["O", "2i", 0.4884, 0.8023, 0.0314]]}}, "measured": ["Measured at an unlisted temperature: a = 6.484 Å, b = 9.604 Å, c = 10.413 Å, α = 89.28°, β = 77.25° and γ = 78.75° (Krogh-Moe, Acta Crystallographica B 28, 3089, 1972; COD 2107366). The relaxed volume is 2.1% smaller. In the measured cell, the relaxed fractional coordinates put every atom within 0.10 Å of its measured place."], "notes_on_the_results": {"notes": ["Relaxed K₂B₄O₇: space group P-1, 52 atoms in the primitive cell, 11.67 Å³ per atom, 2.55 g/cm³", "Neighbours: K1 has 8 O (6 at 2.62 to 2.80 and 2 at 3.15 to 3.21 Å) [2 more O at 3.50 Å]. K2 has 10 O at 2.66 to 3.51 Å [2 more O at 3.55 to 3.63 Å]. K3 has 10 O at 2.71 to 3.41 Å and 1 K at 3.33 Å [2 more O at 3.66 to 3.75 Å]. K4 has 8 O at 2.63 to 2.91 Å [1 more O at 3.30 Å]. B1, B4, B7 and B8 have 4 O at 1.43 to 1.50 Å. B2, B3, B5 and B6 have 3 O at 1.36 to 1.38 Å. O1 and O9 have 2 B at 1.37 to 1.50 Å (117 to 121° apart) and 3 K (1 at 2.63 to 2.66 and 2 at 2.96 to 3.31 Å). O2 and O11 have 2 B at 1.37 to 1.50 Å (120 to 137° apart) and 3 K (2 at 2.77 to 2.87 and 1 at 3.21 to 3.41 Å). O3, O4, O5, O6, O7, O8 and O12 have 2 B at 1.36 to 1.50 Å (117 to 129° apart) and 2 K at 2.62 to 3.01 Å. O10 has 2 B at 1.44 and 1.46 Å (110° apart) and 3 K (1 at 2.73, 1 at 2.76 and 1 at 3.27 Å). O13 has 2 B at 1.38 and 1.50 Å (117° apart) and 3 K (1 at 2.71, 1 at 2.81 and 1 at 2.95 Å). O14 has 2 B at 1.36 and 1.44 Å (131° apart) and 1 K at 2.63 Å. The shortest K–B distance is 3.03 Å and K–K 3.25 Å.", "Formation energy: −2.603 eV per atom, from bcc K (space group Im-3m), α-rhombohedral B (space group R-3m) and O₂ molecules.", "Cohesive energy: 6.22 eV per atom, from free atoms. The elements' own are K 0.92, B 6.30, O 2.85.", "Magnetism: no moments survive from a start with parallel spins.", "Band gap (r²SCAN+rVV10): 5.46 eV, indirect, from a point near k = (0.46, 0.32, 0.17) to Γ. The least direct gap is 5.51 eV, at Γ. Here k is in the reciprocal axes of the conventional cell."]}, "run_times": {"this_calculation": ["The learned potential PET-MAD, first guess at the structure, which DFT may not use (52 atoms): 28 s on 4 vCPUs (Intel Xeon).", "r²SCAN+rVV10 single point, 2 runs (52 atoms): 35 s (18 k-points, spin-polarised) and 39 s (72 k-points) on 16 vCPUs (Intel Xeon).", "r²SCAN+rVV10 relaxation (52 atoms, 18 k-points, 6 steps): 20 s on 16 vCPUs (Intel Xeon).", "r²SCAN+rVV10 single point with band energies, 2 runs (52 atoms, 18 k-points): 14 s (bands at 22 k-points) and 3.3 min (bands at 74 k-points) on 16 vCPUs.", "Together these used 83 vCPU-minutes."]}}